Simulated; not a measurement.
{"series": "Wet etching by peracetic acid, as an oxidant, with 3 further water molecules: A bond under the dimer of a nine-atom cage cut from Si(100) and capped with H", "what_changes": "the centre's groups", "about": "These values are gathered from the members' own records, and the series may have further members that aren't given here. A pair of members is compared in the methods that have both. The methods disagree on it if two put it in opposite orders, each by more than any stated margin, and it's otherwise too close to tell if one is within that margin. Signs are counted likewise. A percentage is null where the mean size is within the margin. Agreement between methods doesn't show that they're right.", "quantities": [{"quantity": "the free-energy barrier at 25 °C, in kJ/mol, as the largest rise from the separate reactants, their complex or an intermediate", "methods_and_checks": ["Each cluster is a free molecule, whose name gives the bond that breaks after a dash, or as atoms 1 and 2 of its SMILES, and one step's rate isn't a film's etch rate. The functionals' values are def2-TZVPD single points by PySCF 2.15.1, in SMD water unless another continuum is named, on B3LYP-D4's structures, which a learned potential proposed, and with B3LYP-D4's vibrations. Any CCSD(T) is Psi4 1.11's DLPNO, with MP2's correction to the basis limit and ωB97M-V's solvation. The separate reactants are the cluster alone, and the etchant with its waters, each at 1 mol/L but for water, which is pure. Every method's barrier is along the path whose top is the lowest found by ωB97M-V, though it may start from a minimum beside that path, and every method's highest free energy is on that same path, which needn't be the lowest by the other methods. These calculations missed their check against measurements. ωB97M-V's barriers are 13 kJ/mol (17%) off on average for molecules in water, and order 49 of 53 clearly different pairs rightly, but its differences are about as far off as the measured ones are large. Against films' etch rates it's 27 kJ/mol (30%) off for Si, Ge and their compounds, and 44 (54%) too low for metals' oxides. It orders only 24 of 35 clear pairs of films rightly, and wrongly makes nitride faster than silica in dilute HF, and Ge slower than Si in H₂O₂.", "In our oxidations by peroxides, ωB97M-V is on average 14 kJ/mol (about 12% of the barrier) above CCSD(T) at 100 highest saddles whose O–O is over 1.7 Å, by up to 49, but on average level with it at 292 shorter ones. So a barrier with a long O–O is probably too high, and its choice between two mechanisms with unlike O–O lengths is unreliable.", "The products' complex is the lowest oxidised form that was found, which may lie further steps beyond the last saddle."], "members": [{"member": "SiH–Si under the dimer of a nine-atom cage cut from Si(100) and capped with H", "note": "Oxidation in several steps.", "ωB97M-V": 108.4, "PBE0-D3(BJ)": 95.4, "r²SCAN-D4": 75.6, "LC-ωPBE-D3(BJ)": 128.9, "ωB97M-V in C-PCM": 118.8}, {"member": "Si(OH)–Si under the dimer of a nine-atom cage cut from Si(100) and capped with H", "note": "Oxidation in several steps.", "ωB97M-V": 78.4, "PBE0-D3(BJ)": 72.5, "LC-ωPBE-D3(BJ)": 94.9, "ωB97M-V in C-PCM": 91.4}, {"member": "SiF–Si under the dimer of a nine-atom cage cut from Si(100) and capped with H", "note": "Oxidation in several steps.", "ωB97M-V": 74.1, "PBE0-D3(BJ)": 67.7, "r²SCAN-D4": 58.6, "LC-ωPBE-D3(BJ)": 86.4, "ωB97M-V in C-PCM": 90.0}]}, {"quantity": "the path's highest free energy above the separate reactants at 25 °C, in kJ/mol", "methods_and_checks": ["Each cluster is a free molecule, whose name gives the bond that breaks after a dash, or as atoms 1 and 2 of its SMILES, and one step's rate isn't a film's etch rate. The functionals' values are def2-TZVPD single points by PySCF 2.15.1, in SMD water unless another continuum is named, on B3LYP-D4's structures, which a learned potential proposed, and with B3LYP-D4's vibrations. Any CCSD(T) is Psi4 1.11's DLPNO, with MP2's correction to the basis limit and ωB97M-V's solvation. The separate reactants are the cluster alone, and the etchant with its waters, each at 1 mol/L but for water, which is pure. Every method's barrier is along the path whose top is the lowest found by ωB97M-V, though it may start from a minimum beside that path, and every method's highest free energy is on that same path, which needn't be the lowest by the other methods. These calculations missed their check against measurements. ωB97M-V's barriers are 13 kJ/mol (17%) off on average for molecules in water, and order 49 of 53 clearly different pairs rightly, but its differences are about as far off as the measured ones are large. Against films' etch rates it's 27 kJ/mol (30%) off for Si, Ge and their compounds, and 44 (54%) too low for metals' oxides. It orders only 24 of 35 clear pairs of films rightly, and wrongly makes nitride faster than silica in dilute HF, and Ge slower than Si in H₂O₂.", "In our oxidations by peroxides, ωB97M-V is on average 14 kJ/mol (about 12% of the barrier) above CCSD(T) at 100 highest saddles whose O–O is over 1.7 Å, by up to 49, but on average level with it at 292 shorter ones. So a barrier with a long O–O is probably too high, and its choice between two mechanisms with unlike O–O lengths is unreliable.", "The products' complex is the lowest oxidised form that was found, which may lie further steps beyond the last saddle."], "members": [{"member": "SiH–Si under the dimer of a nine-atom cage cut from Si(100) and capped with H", "ωB97M-V": 108.4, "PBE0-D3(BJ)": 95.4, "r²SCAN-D4": 75.6, "LC-ωPBE-D3(BJ)": 128.9, "ωB97M-V in C-PCM": 118.8}, {"member": "Si(OH)–Si under the dimer of a nine-atom cage cut from Si(100) and capped with H", "ωB97M-V": 78.4, "PBE0-D3(BJ)": 72.5, "LC-ωPBE-D3(BJ)": 94.9, "ωB97M-V in C-PCM": 91.4}, {"member": "SiF–Si under the dimer of a nine-atom cage cut from Si(100) and capped with H", "ωB97M-V": 74.1, "PBE0-D3(BJ)": 67.7, "r²SCAN-D4": 58.6, "LC-ωPBE-D3(BJ)": 86.4, "ωB97M-V in C-PCM": 90.0}]}, {"quantity": "the free energy of the whole reaction with the neutral reagent, between separate molecules with no explicit water at 25 °C, in kJ/mol", "methods_and_checks": ["Each cluster is a free molecule, whose name gives the bond that breaks after a dash, or as atoms 1 and 2 of its SMILES, and one step's rate isn't a film's etch rate. The functionals' values are def2-TZVPD single points by PySCF 2.15.1, in SMD water unless another continuum is named, on B3LYP-D4's structures, which a learned potential proposed, and with B3LYP-D4's vibrations. Any CCSD(T) is Psi4 1.11's DLPNO, with MP2's correction to the basis limit and ωB97M-V's solvation. The separate reactants are the cluster alone, and the etchant with its waters, each at 1 mol/L but for water, which is pure.", "Against eight measured equilibria, ωB97M-V's net reactions are 28 kJ/mol (109%) too favourable for the four in which HF replaces a borate's OH, and 6 (47%) off on average for the rest."], "members": [{"member": "SiH–Si under the dimer of a nine-atom cage cut from Si(100) and capped with H", "ωB97M-V": -475.4, "PBE0-D3(BJ)": -447.9, "r²SCAN-D4": -455.5, "LC-ωPBE-D3(BJ)": -467.2, "CCSD(T)": -477.5, "ωB97M-V in C-PCM": -475.2}, {"member": "Si(OH)–Si under the dimer of a nine-atom cage cut from Si(100) and capped with H", "ωB97M-V": -511.5, "PBE0-D3(BJ)": -482.7, "r²SCAN-D4": -491.1, "LC-ωPBE-D3(BJ)": -503.2, "CCSD(T)": -514.2, "ωB97M-V in C-PCM": -511.6}, {"member": "SiF–Si under the dimer of a nine-atom cage cut from Si(100) and capped with H", "ωB97M-V": -511.3, "PBE0-D3(BJ)": -483.0, "r²SCAN-D4": -491.6, "LC-ωPBE-D3(BJ)": -503.0, "CCSD(T)": -514.6, "ωB97M-V in C-PCM": -511.4}], "agreement": {"margin": 4.0, "all methods": {"on_each_member's_sign": {"agree": 3, "disagree": 0}, "on_each_pair's_order": {"agree": 2, "disagree": 0, "too_close_to_tell": 1}}, "PBE0-D3(BJ) against ωB97M-V": {"on_each_member's_sign": {"agree": 3, "disagree": 0}, "on_each_pair's_order": {"agree": 2, "disagree": 0, "too_close_to_tell": 1}, "mean_difference": 28.2, "mean_absolute_difference_as_percent_of_the_mean_size": 5.6, "mean_absolute_difference_in_changes_between_members_as_percent_of_their_mean_size": 3.6}, "r²SCAN-D4 against ωB97M-V": {"on_each_member's_sign": {"agree": 3, "disagree": 0}, "on_each_pair's_order": {"agree": 2, "disagree": 0, "too_close_to_tell": 1}, "mean_difference": 20.0, "mean_absolute_difference_as_percent_of_the_mean_size": 4.0, "mean_absolute_difference_in_changes_between_members_as_percent_of_their_mean_size": 1.9}, "LC-ωPBE-D3(BJ) against ωB97M-V": {"on_each_member's_sign": {"agree": 3, "disagree": 0}, "on_each_pair's_order": {"agree": 2, "disagree": 0, "too_close_to_tell": 1}, "mean_difference": 8.27, "mean_absolute_difference_as_percent_of_the_mean_size": 1.7, "mean_absolute_difference_in_changes_between_members_as_percent_of_their_mean_size": 0.3}, "CCSD(T) against ωB97M-V": {"on_each_member's_sign": {"agree": 3, "disagree": 0}, "on_each_pair's_order": {"agree": 2, "disagree": 0, "too_close_to_tell": 1}, "mean_difference": -2.7, "mean_absolute_difference_as_percent_of_the_mean_size": 0.5, "mean_absolute_difference_in_changes_between_members_as_percent_of_their_mean_size": 3.3}, "ωB97M-V in C-PCM against ωB97M-V": {"on_each_member's_sign": {"agree": 3, "disagree": 0}, "on_each_pair's_order": {"agree": 2, "disagree": 0, "too_close_to_tell": 1}, "mean_difference": 0.0, "mean_absolute_difference_as_percent_of_the_mean_size": 0.0, "mean_absolute_difference_in_changes_between_members_as_percent_of_their_mean_size": 0.8}}}]}